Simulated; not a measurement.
{"formula": "Y5Ir2", "space_group": "C2/c", "property": "electric field gradients and quadrupole couplings", "method": {"name": "r²SCAN", "program": "dft", "known_error": "These runs use's own PAW data, which differ from the ground state's."}, "notes": ["The gradients are for atoms at rest. Vzz is the tensor's principal value of largest size. A coupling is the size of eQVzz/h, for the isotope's tabulated quadrupole moment Q (Stone, IAEA, INDC(NDS)-0833, 2021). A site's number counts its element's sites in the structure's order.", "Spin–orbit coupling is left out, which can move the gradients at and beside Ir. In our tests it moved some heavy elements' by next to nothing, and Bi's in Bi₂Se₃ by over half."], "caution": "Some of these results are doubtful; see the notes after them.", "values": {"sites": {"Y1": {"Vzz_1e21_V_per_m2": -3.33, "asymmetry": 0.63}, "Y2": {"Vzz_1e21_V_per_m2": -6.55, "asymmetry": 0.5}, "Y3": {"Vzz_1e21_V_per_m2": -7.69, "asymmetry": 0.56}, "Ir": {"Vzz_1e21_V_per_m2": 22.6, "asymmetry": 0.39, "Vzz_axis": "towards a neighbouring Y", "isotope": "191Ir", "quadrupole_coupling_size_MHz": 446, "highest_NQR_line_MHz": 229}}}, "structure": {"cell": {"a": 15.762, "b": 6.543, "c": 7.217, "beta": 96.72}, "sites": [["Y", "4e", 0, 0.0694, 0.25], ["Y", "8f", 0.092, 0.3832, 0.9158], ["Y", "8f", 0.2192, 0.0652, 0.3204], ["Ir", "8f", 0.1094, 0.2179, 0.5738]], "relaxed_in": "r²SCAN", "starting_structure": "a calculated one from the Materials Project"}, "ground_state": {"method": "r²SCAN", "program": "dft", "energy_above_hull_meV_per_atom": 0, "magnetic_order": "none"}, "notes_on_the_results": {"notes": ["By Löwdin's projections in the DFT code, Ir's d orbitals hold 8.16 electrons, and dxy + dx²−y² − (dxz + dyz)/2 − dz² is +0.01, with z along the axis of Vzz. These counts move charge from anions to cations, so they compare only between sites with like neighbours, and to about 0.03 electron. A positive imbalance makes Vzz more positive, but uneven p orbitals, which aren't counted, often outweigh it.", "The gradient at Ir is less sure than the known error says.", "At Y1, Y2 and Y3, a coarser mesh of k-points may change the gradient by up to a quarter, or by 0.04 × 10²¹ V/m² where it is small."]}, "run_times": {"this_property": ["r²SCAN single point with electric field gradients (14 atoms, 540 k-points): 32 s on 16 vCPUs (Intel Xeon).", "r²SCAN single point with electric field gradients on a coarser k-mesh as a check (14 atoms, 240 k-points): 2.1 min on 4 vCPUs (Intel Xeon).", "r²SCAN single point (14 atoms, 240 k-points): 26 s on 16 vCPUs (AMD EPYC).", "Together these used 24 vCPU-minutes."]}}